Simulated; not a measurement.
{"material": "Rh₂Sn on Ga₂AsSb(001)", "family": "metallic compounds on III–V and II–VI semiconductors", "design": {"semiconductor": "Ga2AsSb", "face": "(001)", "contact": "Rh2Sn"}, "name": "Rh₂Sn on Ga₂AsSb(001)", "semiconductor": "Ga2AsSb", "semiconductor_face": "(001)", "contact": "Rh2Sn", "contact_structure": "relaxed from COD 1522864", "contact_space_group": "Pnma", "spin": "none, so any magnetic order is left out", "terminating_element": null, "segregated_element": null, "method": "Periodic cells of alternating semiconductor and contact, each with two interfaces and its own orientation of the contact, which takes the strain. The learned potential PET-MAD chose each cell's endings and arrangement. Our DFT code then relaxed all but the semiconductor's middle in r²SCAN (PAW, 480 eV). A barrier joins r²SCAN's Fermi level to the bulk's HSE06 band edges through the electrostatic potential in that middle, with spin–orbit coupling in the valence edge. It and the interface energy are means of the cell's two interfaces. The interface energy is against the bulk semiconductor and the strained contact, whose strain energy is the learned potential's, at the chemical potentials given, which are in the middle of any range that is left free, and against the pure element for any added atoms. That with no reservoir has each cell at the potentials that favour it least, of those that the two crystals allow with the difference between the two mixed elements held as given. A relaxation has settled once its forces are under 0.12 eV/Å and the next step promises under 0.03 eV, or once they are under 0.35 eV/Å and two steps have gained under 0.03 eV.", "check_against_measurements": {"summary": "This method failed its comparison with measurements on such contacts. Against 47 published barriers of cleanly laid contacts on III–V crystals, nearly all pure metals and two on an antimony-covered face, it was 0.30 eV off (root mean square), and 0.19 eV too low on average. The difference between two contacts on one crystal was 0.22 eV off, which is worse than the 0.17 eV of predicting none, though the difference between two semiconductors under one metal did beat that. These compounds, the ordered alloys and interface energies are unchecked. So these values are this method's, and aren't known to be a real contact's.", "properties": {}}, "notes": ["with one cell, the barrier is that of the arrangement found, and another search could give a different one", "arsenic's chemical potential is against its layers as r²SCAN relaxed them, which lie much further apart than in grey arsenic", "every interface is clean and at 0 K; the search lets the outer 3 to 4 Å of each crystal mix, which for a reactive metal can take up most or all of the contact, as that may be only 11 Å thick", "the search is short and can miss the lowest arrangement, and the barriers have no image lowering or band bending", "the k-mesh is shifted to leave out the zone's centre, so states at a band's very edge aren't sampled; a negative barrier means that the Fermi level lies in the band, and its size is rough", "VASP supplied the band edges' small steps from the k-mesh to the true extrema, and the spin–orbit shift", "the two mixed elements' chemical potentials differ as the energies of formation of GaAs and GaSb do, or as nearly as the contact allows", "Ga₂AsSb is an ordered crystal, which stands for the alloy with equal parts", "a parent compound's calculated gap is 0.2 to 0.4 eV too narrow, so this crystal's is probably narrower than the real alloy's"], "caution": "Some of these results are doubtful; see the notes after them.", "electron_barrier_eV": 0.19, "hole_barrier_eV": 0.22, "hse06_band_gap_eV": 0.41, "interface_energy_J_per_m2": 0.07, "interface_energy_with_no_reservoir_J_per_m2": 0.3, "values_are": "means over the cells", "cells_without_a_result": 0, "barrier_standard_error_eV": 0.15, "barrier_standard_error_is": "from the difference between a cell's two interfaces", "chemical_potentials_against_the_elements_eV": {"Ga": -0.2, "As": -0.63, "Sb": -0.2, "Rh": -0.31, "Sn": -0.62}, "cells": [{"contact_face": "(100)", "contact_strains_percent": [3.8, -1.2], "area_angstrom2": 69.7, "formula": "As16Ga36Rh36Sb16Sn16", "electron_barrier_eV": 0.19, "hole_barrier_eV": 0.22, "interface_energy_J_per_m2": 0.07, "rough_electron_barriers_at_the_semiconductors_upper_and_lower_faces_from_the_field_in_its_middle_eV": [0.34, 0.03], "k_mesh": [4, 4, 1], "largest_force_eV_per_angstrom": 0.035, "relaxation_settled": true, "thickest_mixed_layer_angstrom": 0.9, "contact_atoms": 52, "contact_atoms_over_3.6_angstrom_from_the_semiconductors": 26, "structure_from_the_learned_potential": {"lattice_angstrom": [[8.351, 0.0, 0.0], [0.0, 8.351, 0.0], [2.191, -0.761, 36.215]], "species": ["Rh", "Rh", "Sn", "Rh", "Sn", "Rh", "Sn", "Sn", "Rh", "Rh", "Rh", "Rh", "Rh", "Rh", "Ga", "Ga", "Ga", "Ga", "Rh", "Sb", "Sb", "Sb", "Sb", "Ga", "Ga", "Ga", "Ga", "As", "As", "As", "As", "Ga", "Ga", "Ga", "Ga", "Sb", "Sb", "Sb", "Sb", "Ga", "Ga", "Ga", "Ga", "As", "As", "As", "As", "Ga", "Ga", "Ga", "Ga", "Sb", "Sb", "Sb", "Sb", "Ga", "Ga", "Ga", "Ga", "As", "As", "As", "As", "Ga", "Ga", "Ga", "Ga", "Sb", "Sb", "Sb", "Sb", "Ga", "Ga", "Ga", "Ga", "As", "As", "As", "As", "Rh", "Ga", "Ga", "Ga", "Ga", "Rh", "Rh", "Rh", "Rh", "Sn", "Sn", "Sn", "Sn", "Rh", "Rh", "Rh", "Rh", "Rh", "Rh", "Rh", "Rh", "Sn", "Sn", "Sn", "Sn", "Rh", "Rh", "Rh", "Rh", "Rh", "Rh", "Rh", "Rh", "Sn", "Sn", "Sn", "Sn", "Rh", "Rh", "Rh", "Rh"], "cartesian_positions_angstrom": [[6.146, 5.996, -15.141], [2.014, 5.94, -15.099], [6.157, 3.148, -14.561], [6.124, 0.418, -14.533], [1.957, 3.207, -14.409], [1.994, 0.48, -14.453], [8.276, 7.38, -13.74], [4.068, 7.303, -13.739], [8.199, 4.713, -13.745], [4.185, 4.626, -13.514], [8.058, 1.87, -12.967], [4.032, 1.829, -12.84], [6.21, 6.4, -12.165], [2.043, 6.324, -12.147], [6.156, 0.578, -12.019], [2.129, 0.505, -11.94], [6.158, 3.856, -11.912], [2.592, 3.835, -11.713], [0.18, 4.083, -11.163], [8.298, 6.524, -10.54], [4.15, 6.37, -10.478], [0.27, 1.679, -10.418], [4.453, 2.143, -10.253], [0.048, 4.206, -8.747], [4.124, 8.344, -8.713], [4.181, 4.35, -8.727], [8.282, 8.244, -8.5], [6.18, 8.335, -7.251], [6.295, 4.2, -7.352], [2.082, -0.011, -7.266], [2.1, 4.196, -7.319], [6.265, 6.236, -5.899], [6.262, 2.121, -5.92], [2.089, 6.248, -5.896], [2.088, 2.112, -5.914], [8.351, 6.264, -4.326], [0.0, 2.088, -4.326], [4.176, 6.264, -4.326], [4.176, 2.088, -4.326], [0.0, 0.0, -2.748], [0.0, 4.176, -2.748], [4.176, 0.0, -2.748], [4.176, 4.176, -2.748], [6.264, 8.351, -1.374], [6.264, 4.176, -1.374], [2.088, 0.0, -1.374], [2.088, 4.176, -1.374], [6.264, 6.264, 0.0], [6.264, 2.088, 0.0], [2.088, 6.264, 0.0], [2.088, 2.088, 0.0], [8.351, 6.264, 1.579], [0.0, 2.088, 1.579], [4.176, 6.264, 1.579], [4.176, 2.088, 1.579], [0.0, 0.0, 3.158], [0.0, 4.176, 3.158], [4.176, 0.0, 3.158], [4.176, 4.176, 3.158], [6.264, 8.351, 4.531], [6.264, 4.176, 4.531], [2.088, 0.0, 4.531], [2.088, 4.176, 4.531], [6.261, 6.221, 5.951], [6.263, 2.127, 5.92], [2.088, 6.282, 5.9], [2.087, 2.071, 5.866], [4.136, 2.141, 7.476], [0.038, 2.144, 7.476], [4.137, 6.202, 7.535], [0.036, 6.202, 7.534], [-0.002, 0.024, 8.983], [4.182, 0.024, 8.986], [0.786, 4.144, 9.041], [3.386, 4.14, 9.037], [2.088, 0.048, 10.29], [6.266, 0.051, 10.317], [4.637, 4.079, 11.145], [7.882, 4.075, 11.149], [2.091, 4.126, 11.411], [2.086, 6.566, 11.856], [6.262, 6.486, 11.851], [6.268, 1.821, 12.051], [2.088, 1.71, 12.069], [-0.011, 5.662, 12.858], [4.185, 5.661, 12.861], [4.17, 2.635, 13.032], [0.01, 2.639, 13.042], [4.184, -0.012, 13.627], [-0.007, -0.009, 13.631], [2.091, 4.183, 14.204], [6.257, 4.17, 14.28], [6.263, 6.858, 14.402], [2.086, 6.89, 14.414], [6.259, 1.504, 14.765], [2.095, 1.492, 14.788], [0.013, 5.182, 15.613], [4.157, 5.185, 15.623], [4.185, 8.078, 16.234], [-0.011, 8.066, 16.237], [4.179, 2.421, 16.283], [-0.005, 2.409, 16.257], [2.093, 6.633, 17.041], [6.256, 6.62, 17.04], [2.078, 3.875, 17.066], [6.268, 3.876, 17.096], [2.092, 1.051, 17.686], [6.258, 1.05, 17.719], [4.174, 5.537, 18.344], [0.001, 5.548, 18.33], [4.174, 2.698, 18.953], [-0.007, 2.7, 18.924], [4.171, -0.021, 19.069], [0.002, -0.018, 19.043], [2.089, 4.153, 19.708], [6.262, 4.141, 19.756], [2.092, 6.873, 19.834], [6.261, 6.881, 19.83], [2.105, 1.366, 20.452], [6.221, 1.384, 20.506]]}, "structure_relaxed_in_r2scan": {"lattice_angstrom": [[8.351, 0.0, 0.0], [0.0, 8.351, 0.0], [2.186, -0.719, 36.22]], "species": ["Rh", "Rh", "Sn", "Rh", "Sn", "Rh", "Sn", "Sn", "Rh", "Rh", "Rh", "Rh", "Rh", "Rh", "Ga", "Ga", "Ga", "Ga", "Rh", "Sb", "Sb", "Sb", "Sb", "Ga", "Ga", "Ga", "Ga", "As", "As", "As", "As", "Ga", "Ga", "Ga", "Ga", "Sb", "Sb", "Sb", "Sb", "Ga", "Ga", "Ga", "Ga", "As", "As", "As", "As", "Ga", "Ga", "Ga", "Ga", "Sb", "Sb", "Sb", "Sb", "Ga", "Ga", "Ga", "Ga", "As", "As", "As", "As", "Ga", "Ga", "Ga", "Ga", "Sb", "Sb", "Sb", "Sb", "Ga", "Ga", "Ga", "Ga", "As", "As", "As", "As", "Rh", "Ga", "Ga", "Ga", "Ga", "Rh", "Rh", "Rh", "Rh", "Sn", "Sn", "Sn", "Sn", "Rh", "Rh", "Rh", "Rh", "Rh", "Rh", "Rh", "Rh", "Sn", "Sn", "Sn", "Sn", "Rh", "Rh", "Rh", "Rh", "Rh", "Rh", "Rh", "Rh", "Sn", "Sn", "Sn", "Sn", "Rh", "Rh", "Rh", "Rh"], "cartesian_positions_angstrom": [[6.149, 5.978, -15.156], [2.013, 5.938, -15.104], [6.155, 3.166, -14.573], [6.138, 0.418, -14.621], [1.95, 3.186, -14.401], [1.998, 0.438, -14.528], [8.265, 7.42, -13.739], [4.084, 7.292, -13.753], [8.222, 4.797, -13.686], [4.183, 4.631, -13.501], [7.983, 1.898, -12.946], [4.014, 1.724, -12.854], [6.194, 6.353, -12.142], [2.06, 6.273, -12.165], [6.132, 0.53, -12.08], [2.137, 0.445, -11.95], [6.217, 3.806, -11.909], [2.649, 3.778, -11.708], [0.258, 4.031, -11.17], [8.294, 6.494, -10.55], [4.14, 6.399, -10.492], [0.341, 1.639, -10.43], [4.526, 2.192, -10.283], [0.016, 4.253, -8.764], [4.145, 8.377, -8.721], [4.142, 4.373, -8.726], [8.292, 8.23, -8.51], [6.19, 8.334, -7.251], [6.267, 4.2, -7.354], [2.092, -0.003, -7.271], [2.075, 4.198, -7.313], [6.261, 6.233, -5.9], [6.26, 2.122, -5.923], [2.092, 6.255, -5.898], [2.087, 2.111, -5.912], [8.351, 6.264, -4.326], [0.0, 2.088, -4.326], [4.176, 6.264, -4.326], [4.176, 2.088, -4.326], [0.0, 0.0, -2.748], [0.0, 4.176, -2.748], [4.176, 0.0, -2.748], [4.176, 4.176, -2.748], [6.264, 8.351, -1.374], [6.264, 4.176, -1.374], [2.088, 0.0, -1.374], [2.088, 4.176, -1.374], [6.264, 6.264, 0.0], [6.264, 2.088, 0.0], [2.088, 6.264, 0.0], [2.088, 2.088, 0.0], [8.351, 6.264, 1.579], [0.0, 2.088, 1.579], [4.176, 6.264, 1.579], [4.176, 2.088, 1.579], [0.0, 0.0, 3.158], [0.0, 4.176, 3.158], [4.176, 0.0, 3.158], [4.176, 4.176, 3.158], [6.264, 8.351, 4.531], [6.264, 4.176, 4.531], [2.088, 0.0, 4.531], [2.088, 4.176, 4.531], [6.262, 6.209, 5.966], [6.264, 2.133, 5.925], [2.087, 6.282, 5.911], [2.088, 2.067, 5.866], [4.136, 2.146, 7.47], [0.039, 2.144, 7.471], [4.136, 6.188, 7.547], [0.038, 6.185, 7.548], [-0.009, 0.022, 8.972], [4.183, 0.026, 8.972], [0.75, 4.12, 9.099], [3.422, 4.124, 9.096], [2.086, 0.052, 10.261], [6.263, 0.066, 10.319], [4.673, 4.045, 11.17], [7.848, 4.043, 11.174], [2.085, 4.134, 11.445], [2.09, 6.578, 11.824], [6.262, 6.495, 11.858], [6.264, 1.795, 12.1], [2.082, 1.715, 12.015], [0.014, 5.682, 12.838], [4.161, 5.675, 12.845], [4.135, 2.599, 13.063], [0.034, 2.603, 13.077], [4.175, -0.038, 13.602], [-0.005, -0.036, 13.604], [2.09, 4.192, 14.242], [6.258, 4.16, 14.327], [6.261, 6.845, 14.434], [2.086, 6.902, 14.469], [6.252, 1.471, 14.779], [2.09, 1.454, 14.807], [0.009, 5.208, 15.628], [4.165, 5.213, 15.643], [4.181, 8.134, 16.212], [-0.003, 8.106, 16.212], [4.174, 2.471, 16.249], [-0.006, 2.447, 16.234], [2.097, 6.653, 17.067], [6.255, 6.651, 17.059], [2.074, 3.915, 17.113], [6.271, 3.928, 17.151], [2.096, 1.073, 17.664], [6.258, 1.068, 17.688], [4.171, 5.575, 18.368], [0.006, 5.59, 18.355], [4.163, 2.732, 18.91], [-0.008, 2.736, 18.904], [4.172, 0.032, 19.047], [0.0, 0.024, 19.002], [2.09, 4.171, 19.754], [6.249, 4.152, 19.802], [2.1, 6.888, 19.834], [6.254, 6.886, 19.823], [2.101, 1.391, 20.442], [6.218, 1.418, 20.489]]}}], "notes_on_the_results": {"notes": ["at electron barriers under 0.19 eV the Fermi level is inside r²SCAN's own conduction band, whose electrons may hold the barrier up", "the search could add or remove atoms at the chemical potentials given, as if from a reservoir, and the interface energy includes what that gained; had the two crystals been their only source, with pure elements left over or the alloy's proportions shifted, the same cells would give 0.30 J/m², or less if those elements reacted in turn", "along (001) this ordered alloy is a stack of pure planes, and the search tried only three of each face's four endings, so which parent compound's layer meets the contact, and a surplus of up to a plane, may come from that limit or from only a slight preference"]}, "run_times": ["structure search with the learned potential PET-MAD, 2 runs (120 to 142 atoms): 723 to 1,047 s each on 16 vCPUs (AMD EPYC).", "r²SCAN relaxation in our DFT code (120 atoms): 216 s on 16 vCPUs (Intel Xeon).", "r²SCAN single point in our DFT code (120 atoms): 1,203 s on 16 vCPUs (Intel Xeon)."]}